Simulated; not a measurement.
{"material": "amorphous Zr₄₁La₃₀Hf₂₁Sr₈ oxide", "family": "amorphous high-κ oxides", "design": {"base": "Zr", "second": "Hf", "second_percent": 21, "third": "Sr", "third_percent": 8, "fourth": "La", "fourth_percent": 30, "nitrogen": 0}, "nominal_atomic_percent": {"Hf": 7.58, "La": 10.83, "O": 63.9, "Sr": 2.89, "Zr": 14.8}, "method": "One cell of this glass, which learned potentials quenched from the melt and DFT then relaxed. One cell's values scatter about the glass's. Springs kept the hot anions from pairing. So fast a quench leaves more disorder than a real glass has, and the composition may really crystallise or unmix. VASP then calculated the cells in r²SCAN+rVV10 at one k-point, without spin. A cell counts as relaxed if no force is over 0.15 eV/Å. A learned potential proposes how the ions follow a strain or a field, and directions in which it slides are pinned. That can leave one cell's modulus a fifth too high. The moduli are Voigt's averages, an upper bound. Neighbours are counted within 1.32 times the cation's usual distance to its three nearest anions, and their means are over the cations. The mean bond length averages each kind of bond's median. The formation energy is from the elements' crystals and molecules, whose runs had their own cutoff and k-meshes, with no correction. The electrons' responses are plain r²SCAN's. The spectrum is of independent electrons on a finer mesh, with the empty bands raised by HSE06's shift. Tauc's line is fitted where α is 30,000 to 200,000 per cm, and no gap is given where it ends well below the cells' lowest transitions. The index is at 633 nm, from ε∞ in a finite field, with that spectrum's dispersion.", "check_against_measurements": {"summary": "Against measurements on dense films and bulk glasses of oxides and oxynitrides, this method's mean error, and its root-mean-square error in a change, were: density 1% low and 5% (45 cases); Young's modulus 18% low and 21% (29 cases); index 1% high and 3% (34 cases); dielectric constant κ 3% low and 37% (76 cases); Tauc gap 13% low and 23% (31 cases, and 1 with no value). Over amorphous materials of all sorts, they were 1% high and 2% for 50 bond lengths, and 1% high and 13% for 53 coordination numbers. No formation energy or thermal conductivity was compared.", "properties": {"density": {"bar": "met", "least_change_taken_as_resolved": "12%"}, "Young's modulus": {"bar": "missed, with an error in a change of 21% (23% among films), against a bar of 11% and 64% for predicting no change", "least_change_taken_as_resolved": "26%"}, "refractive index": {"bar": "missed, with an error in a change of 4.1% among films, against a bar of 3.5% and 19% for predicting no change", "least_change_taken_as_resolved": "7%"}, "dielectric constant κ": {"bar": "missed, with an error in a change of 37% (45% among films), against a bar of 15% and 90% for predicting no change", "least_change_taken_as_resolved": "57%"}, "Tauc gap": {"bar": "missed, with an error in a change of 23%, against a bar of 9% and 39% for predicting no change", "least_change_taken_as_resolved": "26%"}, "mean bond length": {"bar": "missed, with an error in a change of 2.7% among films, against a bar of 2% and 22% for predicting no change", "least_change_taken_as_resolved": "4%"}, "mean coordination number": {"bar": "missed, with an error in a change of 13% (15% among films), against a bar of 10% and 69% for predicting no change", "least_change_taken_as_resolved": "17%"}}}, "known_limit": "In the comparison with measurements, five of nine films with much La or Zr had a calculated κ of 1.6 to 1.8 times the measured one, though two of LaLuO₃ had a third too little. So a rise in κ that comes from adding either may not be real.", "atoms_in_the_cell": {"Hf": 7, "La": 12, "O": 65, "Sr": 3, "Zr": 15}, "density_g_per_cm3": 6.351, "youngs_modulus_gpa": 102.67, "mean_coordination": 6.405, "mean_bond_length_angstrom": 2.278, "formation_energy_ev_per_atom": -3.671, "static_dielectric_constant": 21.317, "refractive_index": 2.09, "tauc_gap_ev": 5.113, "bulk_modulus_gpa": 96.698, "shear_modulus_gpa": 38.801, "electronic_dielectric_constant": 4.231, "hse06_gap_between_levels_at_gamma_ev": 4.823, "failures": [], "structure_from_the_learned_potential": {"cubic_cell_side_angstrom": 11.358, "positions_angstrom": {"Hf": [[1.616, 7.621, 9.195], [3.182, 2.351, 11.003], [4.635, 5.55, 9.632], [5.007, 3.073, 2.952], [2.612, 10.355, 7.427], [4.349, 1.636, 5.531], [7.002, 0.513, 7.658]], "La": [[10.466, 9.605, 7.482], [5.922, 7.885, 1.223], [8.477, 8.301, 3.997], [0.818, 0.022, 10.75], [8.162, 5.816, 10.08], [1.008, 4.261, 9.563], [8.181, 9.681, 10.213], [2.613, 5.522, 1.479], [10.871, 7.794, 1.018], [5.421, 8.482, 8.12], [7.315, 2.172, 11.096], [8.423, 2.403, 4.55]], "O": [[11.344, 5.304, 1.323], [6.295, 10.285, 6.835], [9.391, 5.592, 7.841], [9.778, 3.806, 2.9], [6.966, 3.928, 3.354], [10.113, 9.472, 2.72], [1.164, 6.626, 10.757], [5.859, 9.158, 10.453], [1.327, 6.886, 3.074], [7.619, 2.265, 6.731], [5.899, 5.918, 11.11], [1.861, 1.952, 9.541], [6.952, 6.632, 3.08], [7.796, 7.982, 8.529], [5.958, 0.986, 4.315], [3.969, 10.471, 8.902], [2.976, 0.261, 0.241], [1.345, 9.338, 0.543], [6.707, 9.477, 3.141], [8.492, 7.581, 0.227], [0.645, 8.229, 5.776], [4.926, 10.342, 1.346], [3.556, 1.706, 3.57], [10.089, 5.383, 5.229], [0.411, 0.418, 1.936], [4.965, 1.741, 10.547], [3.27, 8.686, 6.648], [5.277, 1.758, 7.337], [10.194, 10.145, 11.295], [4.312, 7.484, 3.889], [8.326, 4.335, 0.638], [0.786, 11.216, 6.795], [1.292, 9.664, 8.916], [4.556, 5.046, 2.831], [8.887, 11.174, 8.171], [10.208, 3.967, 10.219], [3.627, 7.764, 1.111], [3.225, 4.42, 10.612], [2.567, 9.415, 3.56], [3.785, 6.036, 5.789], [4.972, 3.613, 5.115], [10.185, 1.979, 5.975], [1.027, 2.708, 0.597], [7.701, 11.087, 0.808], [7.025, 4.967, 5.995], [6.215, 5.918, 8.318], [3.685, 7.227, 9.309], [11.043, 7.64, 8.464], [6.118, 1.909, 1.708], [6.686, 0.21, 9.617], [9.589, 1.674, 0.57], [9.678, 6.602, 2.861], [2.646, 2.681, 6.065], [0.91, 1.378, 4.316], [0.633, 3.639, 7.337], [9.39, 7.87, 6.175], [8.53, 0.464, 3.229], [6.496, 7.554, 5.679], [1.597, 6.0, 7.918], [4.14, 4.289, 8.015], [3.395, 11.307, 5.89], [1.357, 3.908, 3.172], [7.185, 3.534, 9.093], [3.448, 3.056, 1.532], [1.281, 5.681, 5.336]], "Sr": [[0.536, 10.366, 4.195], [9.501, 3.185, 7.933], [4.976, 9.615, 4.865]], "Zr": [[2.635, 4.607, 6.603], [7.872, 6.644, 6.933], [10.475, 3.515, 0.825], [2.447, 7.445, 4.791], [11.287, 5.324, 3.579], [11.082, 6.443, 6.646], [9.753, 11.243, 1.652], [1.752, 2.058, 2.612], [2.96, 9.538, 1.613], [8.218, 5.159, 2.429], [6.598, 0.03, 2.515], [5.483, 5.869, 4.53], [6.116, 3.724, 7.355], [4.895, 11.002, 10.618], [0.748, 1.822, 6.217]]}}, "structure_relaxed_by_dft": {"cubic_cell_side_angstrom": 11.347, "positions_angstrom": {"Hf": [[1.619, 7.635, 9.245], [3.164, 2.337, 10.989], [4.627, 5.536, 9.623], [4.998, 3.077, 2.944], [2.604, 10.333, 7.405], [4.345, 1.642, 5.529], [6.986, 0.525, 7.657]], "La": [[10.463, 9.608, 7.504], [5.889, 7.875, 1.254], [8.482, 8.284, 3.996], [0.795, 0.022, 10.721], [8.142, 5.793, 10.066], [1.0, 4.279, 9.556], [8.165, 9.647, 10.199], [2.59, 5.504, 1.476], [10.86, 7.766, 1.024], [5.411, 8.454, 8.095], [7.324, 2.145, 11.074], [8.388, 2.414, 4.534]], "O": [[11.335, 5.28, 1.34], [6.293, 10.287, 6.824], [9.398, 5.588, 7.847], [9.744, 3.811, 2.907], [6.935, 3.958, 3.356], [10.115, 9.451, 2.724], [1.177, 6.569, 10.775], [5.841, 9.143, 10.441], [1.305, 6.886, 3.069], [7.608, 2.267, 6.713], [5.887, 5.898, 11.104], [1.836, 1.942, 9.521], [6.947, 6.636, 3.078], [7.785, 7.954, 8.525], [5.947, 0.984, 4.302], [3.958, 10.466, 8.88], [2.964, 0.26, 0.231], [1.376, 9.275, 0.431], [6.716, 9.471, 3.14], [8.482, 7.543, 0.235], [0.677, 8.25, 5.818], [4.912, 10.343, 1.362], [3.558, 1.717, 3.576], [10.049, 5.452, 5.234], [0.421, 0.375, 1.921], [4.96, 1.734, 10.546], [3.309, 8.682, 6.613], [5.266, 1.756, 7.34], [10.18, 10.099, 11.283], [4.326, 7.488, 3.873], [8.311, 4.284, 0.634], [0.775, 11.23, 6.808], [1.293, 9.667, 8.895], [4.536, 5.044, 2.836], [8.881, 11.189, 8.177], [10.198, 3.96, 10.216], [3.606, 7.76, 1.128], [3.222, 4.403, 10.596], [2.554, 9.397, 3.547], [3.785, 6.03, 5.775], [4.992, 3.605, 5.121], [10.191, 2.062, 5.917], [1.036, 2.703, 0.591], [7.696, 11.078, 0.801], [7.04, 4.958, 5.984], [6.207, 5.886, 8.304], [3.679, 7.218, 9.304], [11.035, 7.641, 8.51], [6.131, 1.924, 1.706], [6.671, 0.195, 9.604], [9.632, 1.637, 0.529], [9.664, 6.59, 2.849], [2.649, 2.699, 6.038], [0.931, 1.346, 4.306], [0.642, 3.686, 7.311], [9.388, 7.9, 6.191], [8.529, 0.469, 3.224], [6.491, 7.549, 5.695], [1.609, 6.032, 7.935], [4.123, 4.277, 8.008], [3.388, 11.303, 5.88], [1.328, 3.879, 3.189], [7.182, 3.502, 9.082], [3.445, 3.042, 1.527], [1.274, 5.692, 5.339]], "Sr": [[0.535, 10.348, 4.204], [9.497, 3.179, 7.916], [4.974, 9.615, 4.845]], "Zr": [[2.619, 4.618, 6.608], [7.883, 6.633, 6.918], [10.457, 3.497, 0.831], [2.458, 7.449, 4.784], [11.272, 5.325, 3.595], [11.086, 6.454, 6.674], [9.738, 11.211, 1.643], [1.756, 2.04, 2.603], [2.938, 9.549, 1.592], [8.199, 5.162, 2.407], [6.59, 0.036, 2.51], [5.483, 5.864, 4.529], [6.106, 3.725, 7.336], [4.883, 10.984, 10.597], [0.758, 1.839, 6.197]]}}, "run_times": ["melt and quench on the learned potential PET-MAD-S 1.6 (with VASP's single points, to correct its pressure), 6 runs (97 to 103 atoms): 5,021 to 14,292 s each on 4 vCPUs (AMD EPYC).", "r²SCAN+rVV10 relaxation in VASP, 6 runs (97 to 103 atoms): 516 to 1,241 s each on 16 vCPUs (AMD EPYC, Intel Xeon).", "r²SCAN response to a field in VASP, 4 runs (100 to 102 atoms): 1,589 to 3,477 s each on 16 vCPUs (AMD EPYC, Intel Xeon).", "r²SCAN+rVV10 force constants in VASP, 4 runs (100 to 102 atoms): 981 to 1,672 s each on 16 vCPUs (AMD EPYC, Intel Xeon).", "r²SCAN+rVV10 elastic constants in VASP, 6 runs (97 to 103 atoms): 1,091 to 3,600 s each on 16 vCPUs (AMD EPYC, Intel Xeon).", "HSE06 levels in VASP, 4 runs (100 to 102 atoms): 513 to 661 s each on 16 vCPUs (AMD EPYC, Intel Xeon).", "r²SCAN optical spectrum in VASP, 4 runs (100 to 102 atoms): 1,213 to 1,770 s each on 16 vCPUs (AMD EPYC, Intel Xeon)."]}